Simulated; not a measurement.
{"formula": "CaPdPtIn5", "space_group": "Imm2", "property": "electric field gradients and quadrupole couplings", "method": {"name": "r²SCAN", "program": "our DFT code", "known_error": "These runs use's own PAW data, which differ from the ground state's."}, "notes": ["The gradients are for atoms at rest. Vzz is the tensor's principal value of largest size. A coupling is the size of eQVzz/h, for the isotope's tabulated quadrupole moment Q (Stone, IAEA, INDC(NDS)-0833, 2021). A site's number counts its element's sites in the structure's order.", "Spin–orbit coupling is left out, which can move the gradients at and beside Pt and In. In our tests it moved some heavy elements' by next to nothing, and Bi's in Bi₂Se₃ by over half.", "We haven't compared a gradient at Pt with measurement, so the known error doesn't cover it."], "caution": "Some of these results are doubtful; see the notes after them.", "values": {"sites": {"Ca": {"Vzz_1e21_V_per_m2": 3.07, "asymmetry": 0.25, "isotope": "43Ca", "quadrupole_coupling_size_MHz": 3.03, "highest_NQR_line_MHz": 0.644}, "Pd": {"Vzz_1e21_V_per_m2": 2.14, "asymmetry": 0.26, "isotope": "105Pd", "quadrupole_coupling_size_MHz": 34.2, "highest_NQR_line_MHz": 10.1}, "Pt": {"Vzz_1e21_V_per_m2": 7.08, "asymmetry": 0.2, "Vzz_axis": "along a"}, "In1": {"Vzz_1e21_V_per_m2": -19.3, "asymmetry": 0.27, "isotope": "115In", "quadrupole_coupling_size_MHz": 359, "highest_NQR_line_MHz": 59.5}, "In2": {"Vzz_1e21_V_per_m2": -8.07, "asymmetry": 0.35, "isotope": "115In", "quadrupole_coupling_size_MHz": 151, "highest_NQR_line_MHz": 24.8}, "In3": {"Vzz_1e21_V_per_m2": -9.18, "asymmetry": 0.35, "isotope": "115In", "quadrupole_coupling_size_MHz": 171, "highest_NQR_line_MHz": 28.3}}}, "structure": {"cell": {"a": 4.252, "b": 8.154, "c": 10.588}, "sites": [["Ca", "2a", 0, 0, 0], ["Pd", "2b", 0, 0.5, 0.239], ["Pt", "2b", 0, 0.5, 0.7382], ["In", "2b", 0, 0.5, 0.99], ["In", "4d", 0, 0.197, 0.3381], ["In", "4d", 0, 0.195, 0.6404]], "relaxed_in": "r²SCAN", "starting_structure": "a calculated one from the Open Quantum Materials Database"}, "ground_state": {"method": "r²SCAN", "program": "our DFT code", "energy_above_hull_meV_per_atom": 74, "magnetic_order": "none"}, "notes_on_the_results": {"notes": ["By Löwdin's projections in our DFT code, Pt's d orbitals hold 9.12 electrons, and dxy + dx²−y² − (dxz + dyz)/2 − dz² is −0.04, with z along the axis of Vzz. These counts move charge from anions to cations, so they compare only between sites with like neighbours, and to about 0.03 electron. A positive imbalance makes Vzz more positive, but uneven p orbitals, which aren't counted, often outweigh it.", "The gradient at Pd and Pt is what is left of large parts that cancel. In our repeats of gradients over 0.3 × 10²¹ V/m² that passed our other checks, our DFT code's and VASP's sizes differed by over a quarter at 3 of 36 sites of Pd.", "At Ca, Pd, In1, In2 and In3, a coarser mesh of k-points may change the gradient by up to a quarter, or by 0.04 × 10²¹ V/m² where it is small."]}, "run_times": {"this_property": ["Our DFT code, r²SCAN single point with electric field gradients (8 atoms, 2,160 k-points): 2.4 min on 4 vCPUs (Intel Xeon).", "Our DFT code, r²SCAN single point with electric field gradients on a coarser k-mesh as a check (8 atoms, 1,080 k-points): 57 s on 4 vCPUs (Intel Xeon).", "Our DFT code, r²SCAN single point (8 atoms, 540 k-points): 88 s on 4 vCPUs (Intel Xeon).", "Together these used 19 vCPU-minutes."]}}